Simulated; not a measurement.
{"formula": "CuAmOS", "space_group": "P4/nmm", "property": "band gap", "method": {"name": "HSE06, without phonons or spin–orbit coupling", "program": "our DFT code", "known_error": "We have no test on such magnets, and in our tests on four magnetic dioxides of actinides HSE06 missed the measured gap by 0.3 eV on average."}, "notes": ["With americium this gap may depend on the code: in our one test, of its diiodide, VASP's was 0.4 eV narrower than our DFT code's.", "HSE06 with spin–orbit coupling isn't set up here for magnets.", "Spin–orbit coupling, which is left out, splits a partly filled f shell, and may change this gap markedly.", "The remaining notes are on the crystal's structure and ground state.", "Nearly all the compounds of Am from which the hull is built are copies of like elements' compounds, so a missing competing phase is likelier than usual.", "A partly filled 5f shell has several states in r²SCAN, and a calculation can end in one that is up to 0.1 eV per atom above the lowest, with another gap and another ranking of the magnetic orders. In our tests against measurement, r²SCAN bound trivalent americium too weakly, by about 0.8 eV for each Am atom, and tetravalent by 0.4. So it can make americium divalent where it really isn't.", "The ground state's moments on americium are the spins alone, without the orbital moments that spin–orbit coupling brings. In trivalent americium, the usual kind, the orbital moment cancels the spin, so americium may really have no moment.", "r²SCAN puts the filled 5f levels of americium too high and the empty ones too low, which can close a gap, and then makes its magnetic order unreliable.", "r²SCAN can give a metal moments that are too large, or that the real one lacks, and can choose the wrong order."], "caution": "The crystal's structure or ground state is in some doubt; see the notes after the results.", "values": {"band_gap_eV": 1.3, "gap_type": "direct", "valence_top_at": "Z", "conduction_bottom_at": "Z", "least_direct_gap_eV": 1.3, "band_gap_with_spin_orbit_eV": null}, "structure": {"origin_choice": 2, "cell": {"a": 3.868, "c": 8.476}, "sites": [["Cu", "2a", 0.75, 0.25, 0], ["Am", "2c", 0.25, 0.25, 0.3519], ["O", "2b", 0.75, 0.25, 0.5], ["S", "2c", 0.25, 0.25, 0.8349]], "relaxed_in": "r²SCAN", "starting_structure": "a guess, made by putting other elements into another crystal's structure, with its cell estimated from like compounds, by learned potentials and a fit to DFT's volumes"}, "ground_state": {"method": "r²SCAN", "program": "our DFT code", "energy_above_hull_meV_per_atom": 2, "band_gap_eV": 0.0, "band_gap_with_spin_orbit_eV": 0.0, "magnetic_order": "ferromagnetic"}, "notes_on_the_results": {"notes": ["Both edges belong to the majority spin.", "The valence bands are as high at Γ, to within 0.01 eV.", "The structure was relaxed as a metal's, since r²SCAN leaves it no gap.", "The remaining notes are on the crystal's structure and ground state.", "Spin–orbit coupling takes the ground state's density of states at the Fermi level from 0.41 to 0.63 per eV per atom. So large a change may come from a sharp peak, and is then unreliable."]}, "run_times": {"this_property": ["Our DFT code, HSE06 single point with band energies, 2 runs (8 atoms, 128 k-points, bands at 6 k-points, spin-polarised): 4.0 to 4.7 min each on 16 vCPUs (Intel Xeon).", "Our DFT code, PBEsol+U single point, 2 runs (8 atoms, 18 k-points, spin-polarised): 8 to 10 s each on 4 vCPUs (Intel Xeon).", "Our DFT code, PBEsol+U search for the lowest filling of the orbitals (8 atoms, 18 k-points, spin-polarised, light settings): 32 s on 4 vCPUs (Intel Xeon).", "Together these used 2.4 vCPU-hours."]}}